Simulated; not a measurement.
{"formula": "Na2CdGe2Se6", "space_group": "Cc", "property": "orbital make-up of the electronic states", "method": {"name": "r²SCAN+rVV10, with Löwdin's projections of the states", "program": "our DFT code", "known_error": "In our tests on 61 crystals, our DFT code and VASP agreed within 0.05 eV on a centre and 1 point on a share nine times in ten, but another choice of orbitals often changes a share by 10 to 60% of itself, and typically moves a centre by 0.1 eV, or by 0.3 for an early metal's d and 0.7 for a metal's p."}, "notes": ["Our DFT code projects the states on free atoms' orbitals, made orthogonal by Löwdin's method, and our own script averages over energy, so counts and shares are approximate.", "A shell's centre is the mean energy of the middle 80% of its filled states, over all its element's atoms, and its marks are the means around their 10% and 90% points. Its count includes its share of the bonds, so a formally empty shell has one too.", "In our tests against measurement (in arXiv:1505.05245 and arXiv:2007.11150), r²SCAN put the d states of Zn and Cd 1.6 to 3.2 eV too high.", "Energies are from the valence-band top, and states are counted down to −17 eV. A shell may have gaps between its marks, so its centre is a mean and needn't be a level. Weight in a distant band can pull a mark far out, and the centre too.", "The shares of the highest filled and the lowest empty state are means over any states that are degenerate with them. Those within 0.3 eV can differ, since a flatter band nearby can outweigh that state.", "The rest of the states lies in shells that aren't named, such as most elements' outer s, or in no orbital, as between the atoms. Most metals' empty p shells aren't projected on, so their neighbours' counts and shares take in part of that weight.", "These states are calculated without spin–orbit coupling, which would split Se 4p.", "The remaining notes are on the crystal's structure and ground state.", "The gap in r²SCAN+rVV10 is typically 20 to 30% too narrow, by our tests."], "values": {"filled_shells": {"Cd 4d": {"electrons_per_atom": 10.0, "centre_eV": -7.71, "lower_mark_eV": -8.0, "upper_mark_eV": -7.4}, "Ge 4s": {"electrons_per_atom": 1.3, "centre_eV": -9.41, "lower_mark_eV": -14.0, "upper_mark_eV": -6.4}, "Ge 4p": {"electrons_per_atom": 2.3, "centre_eV": null, "lower_mark_eV": null, "upper_mark_eV": -2.2}, "Se 4p": {"electrons_per_atom": 4.7, "centre_eV": -1.92, "lower_mark_eV": -4.9, "upper_mark_eV": -0.4}}, "shares_within_0.3_eV_of_the_valence_band_top_percent": {"Se 4p": 95, "Cd 4d": 1, "Ge 4p": 1, "the rest": 3}, "shares_within_0.3_eV_of_the_conduction_band_bottom_percent": {"Se 4p": 52, "Ge 4s": 29, "Ge 4p": 6, "the rest": 13}, "shares_of_the_highest_filled_state_percent": {"Se 4p": 95, "Cd 4d": 1, "Ge 4p": 1, "the rest": 3}, "shares_of_the_lowest_empty_state_percent": {"Se 4p": 43, "Ge 4s": 24, "Ge 4p": 3, "the rest": 30}}, "structure": {"cell": {"a": 7.542, "b": 13.22, "c": 12.11, "beta": 98.49}, "sites": [["Na", "4a", 0, 0.0042, 0], ["Na", "4a", 0.1095, 0.3009, 0.633], ["Cd", "4a", 0.1692, 0.2515, 0.2906], ["Ge", "4a", 0.0483, 0.3599, 0.0106], ["Ge", "4a", 0.3589, 0.0228, 0.7623], ["Se", "4a", 0.0892, 0.0581, 0.2732], ["Se", "4a", 0.1279, 0.4333, 0.8438], ["Se", "4a", 0.3158, 0.3449, 0.1322], ["Se", "4a", 0.3433, 0.1884, 0.8182], ["Se", "4a", 0.3755, 0.2865, 0.4835], ["Se", "4a", 0.3898, 0.0034, 0.0697]], "relaxed_in": "r²SCAN+rVV10", "starting_structure": "a measured one from the Crystallography Open Database"}, "ground_state": {"method": "r²SCAN+rVV10", "program": "our DFT code", "energy_above_hull_meV_per_atom": 5, "magnetic_order": "none"}, "notes_on_the_results": {"notes": ["Part of Ge 4p lies far down, among the s bands, which pull its lower mark down to −12.6 eV, and can pull its centre too, which comes out at −5.40 eV, so neither is given as a value."]}, "run_times": {"this_property": ["Our DFT code, r²SCAN+rVV10 single point with density of states (22 atoms, 48 k-points, 405-point k-mesh for the density of states): 2.6 min on 16 vCPUs (AMD EPYC)."]}}